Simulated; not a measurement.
{"title": "On fluorinated rutile SnO₂(110), with 9.3 F per nm², one Sn atom takes 3 dmae in exchange for the surface's halide", "sort": "ligand exchange", "process": "A model of a step in thermal atomic layer etching. Materials and reagents are varied systematically, so this pair needn't be a known or workable etch.", "surface": "fluorinated rutile SnO₂(110), with 9.3 F per nm². The reacting atom is one of the top Sn atoms, chosen for its bonds to F. It starts with 5 O and 1 F as neighbours, of which 1 F is terminal.", "notation": "Each energy is that of its equation's right side less the left, so it's negative where energy is released. What isn't in square brackets is a gas. dmae is 2-dimethylaminoethoxide.", "series": [{"series": "On fluorides and fluorinated surfaces, a metal atom takes 3 dmae in exchange for the surface's halide", "what_changes": "the surface", "here": "fluorinated rutile SnO₂(110), with 9.3 F per nm²"}, {"series": "On fluorinated rutile SnO₂(110), with 9.3 F per nm², one Sn atom takes 3 of an anionic ligand in exchange for the surface's halide", "what_changes": "the ligand", "here": "dmae"}, {"series": "On fluorinated rutile SnO₂(110), with 9.3 F per nm², one Sn atom takes one dmae after another", "what_changes": "their number", "here": 3}], "method": {"slab": "The slab was cut from the bulk crystal, with 4 trilayers, of which the lowest 2 are held. Some of the top layer's O were each exchanged for two F, at places that were sought with the learned potential PET-MAD and ranked in r²SCAN+rVV10. Its back has the same ending, which is held too. For this record DFT relaxed all but the 78 held atoms of the slab's 156 (Sn₄₈O₈₄F₂₄), in a periodic cell of 11.71 by 11.71 Å at 70° (1.29 nm²) that is 35 Å high.", "dft": "Plane-wave PAW DFT in our DFT code, with a cutoff of 570 eV (around which the plane waves fade out), the Γ point alone, Gaussian smearing of 0.02 eV and a dipole correction. Each gas is one molecule in a box, at the same cutoff. Structures were converged on r²SCAN+rVV10's own forces, to 0.03 eV/Å unless a doubt says otherwise, by our optimiser, in which a learned potential only chooses the next point. Each energy is then a single point with a search for lower electronic states, magnetic ones included. The values in HSE06-D3(BJ), rev-vdW-DF2, RPBE and ωB97M-V are such single points on r²SCAN+rVV10's structures, and not those methods' own minima or saddles. RPBE has no dispersion term, so can put a state that dispersion binds, as it does a large adsorbed molecule, far too high.", "search": "Each changed surface was searched with the potential PET-MAD-S 1.6, learned from r²SCAN without spin, with D3(BJ) added, in 528 to 768 relaxations from random starts, short hot dynamics, ligands placed anew and hops of anions. Only forms in which every ligand is whole and bonded to the reacting atom, and no other metal atom has moved by over 1.6 Å, were counted. Those counts include a deeper search, from new starts and with more moves of anions, for the surface with 2 dmae on its Sn atom and 2 F fewer, the surface with 3 dmae on its Sn atom and 3 F fewer and the surface without its Sn atom and 4 F. The vacancy was also searched without the limit on moves, which gained 0.1 eV at most. More starts were then made from these states' forms and their relatives' (with other ligands, or more or fewer, on this slab or a like one), and most were first relaxed and ranked with a second learned potential. Such a start led DFT to the given form of [the surface with 2 dmae on its Sn atom and 2 F fewer] and [the surface with 3 dmae on its Sn atom and 3 F fewer]. This record's counts and times leave out that ranking, and the starts that weren't kept. Molecules' shapes and spins were searched with the learned potential OrbMol-v2. DFT relaxed the lowest one or few of each, and its own lowest is given. A lower form may exist."}, "known_errors": ["This sort missed our check against the temperatures at which chlorosilanes and TiCl₄ begin to etch fluoride powders, which tests only an order. Over 17 cases, the energy of an atom's whole removal from one flat face in r²SCAN+rVV10 put 28 of 38 like pairs (74%) in the measured order, where the mark was 75% and chance gives 50%. Those cases rest on seven slabs, and no other ligand or sort of surface was tested.", "A search with twice the effort and another seed led DFT to a form of one of the changed surfaces over 0.1 eV lower in 11 of 46 repeated cases (by up to 1.33 eV). Those repeats were made without any deeper search. On halides, slabs with 1.5 to 2.1 times the atoms changed 12 cases' energies by 0.076 eV on average (2.1% of their mean size), and by at most 0.22. VASP, on the same structures and where it found the same total moments, changed 26 cases' energies by 0.035 eV on average (1.3% of their mean size), and by at most 0.18. A finer k-mesh changed 24 cases' energies by 0.007 eV on average (0.2% of their mean size), and by at most 0.08.", "With two or more ligands on the atom, one search alone can miss a far lower form. ", "Molecules and crystals passed our check of the changes between like cases, against measured or tabulated enthalpies, which include the vibrations that these energies lack. r²SCAN+rVV10's mean errors, with their shares of the enthalpies' mean size, were 0.17 eV (5%) for 19 sublimations of halides, 0.10 eV (9%) for 13 gaseous dimers and adducts, 0.31 eV (33%) for 9 gas reactions that each exchange two to four F for Cl (half of it from InF₃ alone) and 0.33 eV (35%) for 4 reactions that form gaseous acetylacetonates. In the first two groups its values mostly lie above the enthalpies. On r²SCAN+rVV10's structures the four shares were 4, 8, 50 and 52% in HSE06-D3(BJ); 11, 10, 39 and 46% in rev-vdW-DF2; 43, 42, 41 and 53% in RPBE; 4, 5, 35 and 24% in ωB97M-V.", "Energies are electronic ones, extrapolated to no smearing, with no zero-point, thermal or entropy terms and no spin–orbit coupling. They hold for this slab and coverage, and the slab's size wasn't varied for this case.", "These are differences between minima. No barrier was calculated, nor any decomposition of the ligands, and each gas is the one written molecule, though some would condense or form larger ones."], "doubts": ["Binding on this face changes with the number of layers. On the bare slab, split water is bound about 0.1 eV (6%) more weakly than with five or six.", "Some of these results are doubtful; see the notes after them."], "values": [{"quantity": "energy to take up the last ligand from its acid", "definition": "[the surface with 2 dmae on its Sn atom and 2 F fewer] + Hdmae → [the surface with 3 dmae on its Sn atom and 3 F fewer] + HF", "eV": {"r²SCAN+rVV10": -0.14, "HSE06-D3(BJ)": -0.12, "rev-vdW-DF2": -0.13, "RPBE": 1.0, "ωB97M-V": -0.25}, "agreement": "The 4 methods with dispersion agree on the sign, and span 0.13 eV, or 93% of r²SCAN+rVV10's value. RPBE, without dispersion, has the opposite sign to r²SCAN+rVV10."}, {"quantity": "energy for the atom to leave with its ligands", "definition": "[the surface with 3 dmae on its Sn atom and 3 F fewer] → [the surface without its Sn atom and 4 F] + SnF(dmae)₃", "eV": {"r²SCAN+rVV10": 4.82, "HSE06-D3(BJ)": 4.72, "rev-vdW-DF2": 3.91, "RPBE": 0.34, "ωB97M-V": 5.09}, "agreement": "The 4 methods with dispersion agree on the sign, and span 1.18 eV, or 24% of r²SCAN+rVV10's value. RPBE, without dispersion, has the same sign as r²SCAN+rVV10."}, {"quantity": "energy for the atom to leave as its plain halide", "definition": "[the starting surface] → [the surface without its Sn atom and 4 F] + SnF₄", "eV": {"r²SCAN+rVV10": 5.96, "HSE06-D3(BJ)": 5.73, "rev-vdW-DF2": 4.69, "RPBE": 2.67, "ωB97M-V": 5.98}, "agreement": "The 4 methods with dispersion agree on the sign, and span 1.29 eV, or 22% of r²SCAN+rVV10's value. RPBE, without dispersion, has the same sign as r²SCAN+rVV10."}, {"quantity": "energy of the whole removal from this site", "definition": "[the starting surface] + 3 Hdmae → [the surface without its Sn atom and 4 F] + SnF(dmae)₃ + 3 HF", "eV": {"r²SCAN+rVV10": 5.14, "HSE06-D3(BJ)": 5.08, "rev-vdW-DF2": 4.04, "RPBE": 3.36, "ωB97M-V": 5.16}, "agreement": "The 4 methods with dispersion agree on the sign, and span 1.12 eV, or 22% of r²SCAN+rVV10's value. RPBE, without dispersion, has the same sign as r²SCAN+rVV10."}], "notes": ["In the search for the surface with 2 dmae on its Sn atom and 2 F fewer, the learned potential met a form 2.83 eV below the given one, in which a ligand broke up or bonded to another atom than a metal's, and which DFT didn't calculate. That form was passed over, so the state may be metastable.", "With 2 dmae, 2 of the surface's own O have changed site. That state's energy includes this, on which the methods can differ much.", "With 2 dmae, the Sn atom has moved 3.8 Å from its site, and is already partly removed.", "In the search for the surface with 3 dmae on its Sn atom and 3 F fewer, the learned potential met a form 1.88 eV below the given one, in which a ligand was no longer bonded to the reacting atom, and which DFT didn't calculate. That form was passed over, so the state may be metastable.", "With 3 dmae, 2 of the surface's own O have changed site. That state's energy includes this, on which the methods can differ much.", "With 3 dmae, the Sn atom has moved 4.3 Å from its site, and is already partly removed."], "states": {"about": "All of these are r²SCAN+rVV10's, unless a key names another method. An atom's number is its place in the cell, and a bonded neighbour is any atom within about 1.3 times the sum of the covalent radii. A slab's gap and edges are those of the whole thin slab at its k-points, surface states and underside included, so they aren't the material's own. Where a molecule has no bound empty level, its LUMO is a state of its box. The dipole is the whole cell's, and is positive where its positive end is on top. Numbers differ from state to state. Positions are those of the reacting atom, its ligands and their bonded neighbours, or of the atoms around a vacancy, with the vacuum along +z.", "each": [{"state": "the starting surface", "formula": "Sn₄₈O₈₄F₂₄", "bonded_neighbours_Å": {"Sn139": "F151 1.90, O109 2.09, O123 2.09, O131 2.09, O127 2.09, O121 2.09"}, "bonds_that_tie_it_to_the_surface_Å": {"Sn139": [2.09, 2.09, 2.09, 2.09, 2.09]}, "bader_charges_e": {"Sn139": 2.65}, "gap_eV": {"r²SCAN+rVV10": 2.17, "HSE06-D3(BJ)": 3.29}, "band_edges_from_the_vacuum_eV": {"r²SCAN+rVV10": {"highest_filled": -9.93, "lowest_empty": -7.76}, "HSE06-D3(BJ)": {"highest_filled": -10.93, "lowest_empty": -7.64}}, "dipole_e_Å": -0.01, "positions_Å": "O109 7.16 0.92 16.07; O121 9.24 0.74 18.04; O123 6.62 -1.09 18.04; O127 5.08 1.10 18.04; O131 7.70 2.94 18.04; Sn139 7.16 0.92 18.15; F151 7.16 0.92 20.05"}, {"state": "the surface with 2 dmae on its Sn atom and 2 F fewer", "formula": "Sn₄₈C₈H₂₀N₂O₈₆F₂₂", "other_starts_relaxed_by_dft_lie_higher_by_eV": [0.62, 0.68, 0.68, 0.89], "bonded_neighbours_Å": {"Sn139": "F146 1.93, O155 1.98, O127 2.11, O171 2.20, O131 2.20, N174 2.29"}, "bonds_that_tie_it_to_the_surface_Å": {"Sn139": [2.11, 2.2]}, "ligands'_bonds_to_metal_atoms_Å": ["dmae: O155–Sn139 1.98, N158–Sn144 2.38", "dmae: O171–Sn139 2.20, O171–Sn140 2.08, N174–Sn139 2.29"], "rise_from_its_starting_place_Å": 2.5, "bader_charges_e": {"Sn139": 2.55, "O155": -1.17, "N158": -1.07, "O171": -1.21, "N174": -1.1, "sum over the ligands": -0.84}, "gap_eV": {"r²SCAN+rVV10": 1.59, "HSE06-D3(BJ)": 2.6}, "dipole_e_Å": 2.3}, {"state": "the surface with 3 dmae on its Sn atom and 3 F fewer", "formula": "Sn₄₈C₁₂H₃₀N₃O₈₇F₂₁", "other_starts_relaxed_by_dft_lie_higher_by_eV": [0.63, 0.65, 0.83, 1.04, 1.04], "bonded_neighbours_Å": {"Sn139": "O170 1.99, O154 2.00, O186 2.10, O127 2.12, N157 2.33, N189 2.50"}, "bonds_that_tie_it_to_the_surface_Å": {"Sn139": [2.12]}, "ligands'_bonds_to_metal_atoms_Å": ["dmae: O154–Sn139 2.00, N157–Sn139 2.33", "dmae: O170–Sn139 1.99, N173–Sn144 2.44", "dmae: O186–Sn139 2.10, O186–Sn140 2.13, N189–Sn139 2.50"], "rise_from_its_starting_place_Å": 2.96, "bader_charges_e": {"Sn139": 2.43, "O154": -1.16, "N157": -1.1, "O170": -1.16, "N173": -1.06, "O186": -1.21, "N189": -1.07, "sum over the ligands": -1.38}, "gap_eV": {"r²SCAN+rVV10": 1.76, "HSE06-D3(BJ)": 2.76}, "band_edges_from_the_vacuum_eV": {"r²SCAN+rVV10": {"highest_filled": -5.25, "lowest_empty": -3.49}, "HSE06-D3(BJ)": {"highest_filled": -6.06, "lowest_empty": -3.29}}, "dipole_e_Å": 3.05, "positions_Å": "O127 2.90 1.77 19.44; Sn139 4.00 1.09 21.12; Sn140 4.64 -1.00 18.05; Sn144 9.79 2.60 18.16; O154 2.25 0.64 21.96; C155 1.58 1.80 22.40; C156 2.51 2.68 23.22; N157 3.70 3.01 22.41; C158 3.42 4.21 21.57; C159 4.86 3.31 23.27; H160 0.73 1.50 23.01; H161 1.20 2.38 21.55; H162 2.83 2.14 24.11; H163 2.01 3.61 23.53; H164 3.26 5.07 22.22; H165 2.53 4.05 20.97; H166 4.27 4.39 20.92; H167 4.62 4.16 23.92; H168 5.12 2.44 23.87; H169 5.70 3.57 22.63; O170 5.92 1.64 21.15; C171 6.92 1.13 20.26; C172 8.32 1.25 20.85; N173 9.13 2.46 20.50; C174 8.46 3.64 21.07; C175 10.44 2.32 21.17; H176 6.76 0.07 20.06; H177 6.86 1.62 19.29; H178 8.90 0.39 20.53; H179 8.25 1.25 21.94; H180 8.40 3.52 22.15; H181 7.46 3.72 20.67; H182 9.04 4.54 20.84; H183 11.04 3.20 20.98; H184 10.28 2.21 22.25; H185 10.94 1.43 20.80; O186 4.37 -0.73 20.14; C187 4.74 -1.88 20.92; C188 4.20 -1.72 22.31; N189 4.67 -0.47 22.95; C190 6.12 -0.52 23.18; C191 3.99 -0.33 24.23; H192 5.82 -1.99 20.89; H193 4.28 -2.76 20.48; H194 4.50 -2.59 22.92; H195 3.11 -1.68 22.27; H196 6.66 -0.65 22.25; H197 6.45 0.41 23.63; H198 6.37 -1.36 23.86; H199 4.34 0.57 24.74; H200 2.92 -0.26 24.06; H201 4.21 -1.19 24.88"}, {"state": "Hdmae", "formula": "C₄H₁₁NO", "bonded_neighbours_Å": {"H1": "O2 0.97"}, "bader_charges_e": {"H1": 0.57, "O2": -1.14, "N5": -1.05}}, {"state": "HF", "formula": "HF", "bonded_neighbours_Å": {"H1": "F2 0.92"}, "bader_charges_e": {"H1": 0.72, "F2": -0.72}}, {"state": "the surface without its Sn atom and 4 F", "formula": "Sn₄₇O₈₄F₂₀", "other_starts_relaxed_by_dft_lie_higher_by_eV": [0.21, 0.46], "bonded_neighbours_Å": {"O109": "Sn85 1.97, Sn90 1.98", "O121": "Sn135 1.94, Sn143 1.95", "O131": "Sn136 1.94, Sn143 1.95", "O123": "Sn139 1.95, Sn133 1.95", "O127": "Sn139 1.95, Sn134 1.95", "Sn139": "O123 1.95, O127 1.95, O110 2.01, O126 2.16, O129 2.16", "Sn143": "O131 1.95, O121 1.95, O111 2.01, O122 2.11, O132 2.11", "Sn133": "O123 1.95, O128 2.04, O117 2.05, O115 2.06, F144 2.09, F149 2.15"}, "gap_eV": {"r²SCAN+rVV10": 1.68, "HSE06-D3(BJ)": 2.74}, "dipole_e_Å": 1.01, "positions_Å": "O109 7.17 0.92 16.01; O121 9.44 0.78 18.42; O123 6.51 -1.29 18.44; O127 4.86 1.07 18.44; O131 7.81 3.11 18.42; Sn133 7.75 -2.73 18.02; Sn139 4.66 -0.83 18.03; Sn143 9.67 2.67 18.02"}, {"state": "SnF(dmae)₃", "formula": "SnC₁₂H₃₀N₃O₃F", "other_starts_relaxed_by_dft_lie_higher_by_eV": [0.1], "bonded_neighbours_Å": {"Sn1": "F2 1.98, O19 2.00, O35 2.03, O3 2.04, N38 2.27, N6 2.29"}, "bader_charges_e": {"Sn1": 2.51, "F2": -0.77, "O3": -1.2, "N6": -1.1, "O19": -1.21, "N22": -1.04, "O35": -1.2, "N38": -1.11}, "homo_lumo_gap_eV": {"r²SCAN+rVV10": 4.63, "HSE06-D3(BJ)": 5.32}, "positions_Å": "Sn1 9.49 8.92 10.12; F2 10.98 7.87 10.89; O3 8.11 9.94 9.02; C4 8.44 9.96 7.67; C5 8.92 8.58 7.21; N6 10.06 8.13 8.05; C7 10.20 6.66 8.05; C8 11.33 8.75 7.61; H9 9.21 10.72 7.45; H10 7.56 10.22 7.07; H11 9.22 8.57 6.15; H12 8.12 7.86 7.37; H13 11.01 6.39 8.72; H14 9.28 6.23 8.43; H15 10.40 6.30 7.04; H16 12.12 8.46 8.30; H17 11.58 8.41 6.60; H18 11.23 9.83 7.63; O19 10.64 10.55 10.07; C20 12.01 10.62 10.38; C21 12.27 11.48 11.61; N22 11.81 10.89 12.86; C23 12.58 9.71 13.22; C24 11.87 11.87 13.93; H25 12.54 11.11 9.54; H26 12.45 9.63 10.51; H27 11.74 12.43 11.48; H28 13.36 11.70 11.66; H29 12.44 8.92 12.47; H30 12.24 9.32 14.18; H31 13.66 9.93 13.31; H32 12.90 12.22 14.13; H33 11.26 12.73 13.68; H34 11.48 11.43 14.86; O35 8.27 7.30 10.32; C36 7.30 7.39 11.31; C37 7.06 8.84 11.75; N38 8.35 9.51 11.99; C39 8.20 10.98 12.08; C40 9.03 9.00 13.20; H41 7.58 6.78 12.19; H42 6.34 7.00 10.95; H43 6.44 8.89 12.66; H44 6.57 9.39 10.94; H45 9.18 11.42 12.21; H46 7.76 11.34 11.15; H47 7.55 11.23 12.92; H48 9.95 9.55 13.32; H49 8.38 9.13 14.07; H50 9.26 7.94 13.07"}, {"state": "SnF₄", "formula": "SnF₄", "bonded_neighbours_Å": {"Sn1": "F5 1.88, F4 1.88, F2 1.88, F3 1.88"}, "bader_charges_e": {"Sn1": 2.72, "F5": -0.68}}]}, "notes_on_the_results": {"doubts": ["In the surface with 2 dmae on its Sn atom and 2 F fewer the ligands come within 2.1 Å of their periodic images, so its energy is that of a crowded layer.", "In the surface with 3 dmae on its Sn atom and 3 F fewer the ligands come within 2.1 Å of their periodic images, so its energy is that of a crowded layer."]}, "run_times": ["r²SCAN+rVV10 relaxation in our DFT code, with the learned potential PET-MAD choosing the steps, 21 runs (151 to 201 atoms): 72 to 872 s each on 16 vCPUs (AMD EPYC, AMD EPYC 9755, Intel Xeon).", "r²SCAN+rVV10 single point in our DFT code, with a search for lower electronic states, 21 runs (151 to 201 atoms): 98 to 829 s each on 16 vCPUs (AMD EPYC, AMD EPYC 9755, Intel Xeon, Intel Xeon 6975P-C).", "search for low forms with the learned potential PET-MAD and D3(BJ), 9 runs (151 to 201 atoms): 2,344 to 6,016 s each on 16 vCPUs (AMD EPYC, Intel Xeon).", "search for low forms with the learned potential PET-MAD and D3(BJ) (156 atoms): 2,001 s on 32 vCPUs (Intel Xeon).", "rev-vdW-DF2 single point in our DFT code, with a search for lower electronic states, 5 runs (151 to 201 atoms): 67 to 216 s each on 16 vCPUs (AMD EPYC, AMD EPYC 9755, Intel Xeon).", "RPBE single point in our DFT code, with a search for lower electronic states, 5 runs (151 to 201 atoms): 55 to 188 s each on 16 vCPUs (AMD EPYC, AMD EPYC 9755, Intel Xeon).", "HSE06-D3(BJ) single point in our DFT code, with a search for lower electronic states (156 atoms): 15 s on one H200.", "ωB97M-V single point in our DFT code, with a search for lower electronic states (156 atoms): 35 s on one H200.", "HSE06-D3(BJ) single point in our DFT code, with a search for lower electronic states, 2 runs (186 to 201 atoms): 26 to 27 s each on one H100.", "ωB97M-V single point in our DFT code, with a search for lower electronic states, 2 runs (186 to 201 atoms): 47 to 55 s each on one H100.", "search for a molecule's low forms with the learned potential OrbMol-v2, 4 runs (2 to 50 atoms): 13 to 271 s each on 8 vCPUs (AMD EPYC, Intel Xeon).", "r²SCAN+rVV10 relaxation of a molecule in our DFT code, with the learned potential OrbMol-v2 choosing the steps, 5 runs (2 to 50 atoms): 12 to 106 s each on 16 vCPUs (AMD EPYC).", "r²SCAN+rVV10 single point of a molecule in our DFT code, with a search for lower electronic states, 3 runs (2 to 17 atoms): 32 to 51 s each on 8 vCPUs (AMD EPYC).", "rev-vdW-DF2 single point of a molecule in our DFT code, with a search for lower electronic states, 3 runs (2 to 17 atoms): 18 to 31 s each on 8 vCPUs (AMD EPYC).", "RPBE single point of a molecule in our DFT code, with a search for lower electronic states, 3 runs (2 to 17 atoms): 9 to 18 s each on 8 vCPUs (AMD EPYC).", "HSE06-D3(BJ) single point of a molecule in our DFT code, with a search for lower electronic states, 2 runs (5 to 17 atoms): 10 to 17 s each on one H200.", "ωB97M-V single point of a molecule in our DFT code, with a search for lower electronic states, 2 runs (5 to 17 atoms): 13 to 19 s each on one H200.", "HSE06-D3(BJ) single point of a molecule in our DFT code, with a search for lower electronic states (2 atoms): 19 s on 8 vCPUs (AMD EPYC).", "ωB97M-V single point of a molecule in our DFT code, with a search for lower electronic states (2 atoms): 66 s on 8 vCPUs (AMD EPYC).", "HSE06-D3(BJ) single point in our DFT code, with a search for lower electronic states, 2 runs (151 atoms): 732 to 964 s each on 16 vCPUs (AMD EPYC, Intel Xeon).", "ωB97M-V single point in our DFT code, with a search for lower electronic states, 2 runs (151 atoms): 1,204 to 1,850 s each on 16 vCPUs (AMD EPYC, Intel Xeon).", "r²SCAN+rVV10 single point of a molecule in our DFT code, with a search for lower electronic states, 2 runs (50 atoms): 70 to 153 s each on 16 vCPUs (AMD EPYC, Intel Xeon).", "rev-vdW-DF2 single point of a molecule in our DFT code, with a search for lower electronic states (50 atoms): 45 s on 16 vCPUs (AMD EPYC).", "RPBE single point of a molecule in our DFT code, with a search for lower electronic states (50 atoms): 73 s on 16 vCPUs (Intel Xeon).", "HSE06-D3(BJ) single point of a molecule in our DFT code, with a search for lower electronic states (50 atoms): 22 s on one H100.", "ωB97M-V single point of a molecule in our DFT code, with a search for lower electronic states (50 atoms): 32 s on one H100."]}